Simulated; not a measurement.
{"formula": "NiCO3", "space_group": "R-3c", "property": "the elastic constants, and the bulk, shear and Young's moduli, in a hybrid", "method": {"name": "small strains in a hybrid, starting from the crystal as relaxed in PBE0", "program": "dft", "run_in": "PBE0", "as_run": ["The DFT code strained the relaxed crystal in PBE0. Its stresses aren't corrected for its coarse k-mesh, since r²SCAN may not hold this insulator's state."], "by_quantity": ["bulk modulus: PBE0, Hill's mean"], "in_general": "The crystal is strained slightly along each independent direction, in the hybrid that relaxed it and its own magnetic order. Each cell's atoms are relaxed on a coarse k-mesh, and r²SCAN's change of stress on a fine one corrects for that, except in a magnetic or correlated insulator, or where a strain nearly closes r²SCAN's gap. The moduli are Hill's means at 0 K. The DFT code relaxes the crystal and each strained cell's atoms, and gives the stresses. Our own scripts combine them and fit the constants."}, "notes": ["The DFT code strained the relaxed crystal in PBE0. Its stresses aren't corrected for its coarse k-mesh, since r²SCAN may not hold this insulator's state."], "structure": {"cell": {"a": 4.597, "c": 14.789}, "sites": [["Ni", "6b", 0, 0, 0], ["C", "6a", 0, 0, 0.25], ["O", "18e", 0.2781, 0, 0.25]], "relaxed_in": "PBE0", "starting_structure": "a measured one from the Crystallography Open Database"}, "values": {"bulk_modulus_in_GPa": 140, "shear_modulus_in_GPa": 76, "Young's_modulus_in_GPa": 193}, "notes_on_the_results": {"notes": ["Elastic constants in GPa (atoms relaxed under strains of about 1%, x along a and y in the plane of a and b): C₁₁ = 303, C₁₂ = 103, C₁₃ = 82.1, C₃₃ = 174, C₄₄ = 64.1, C₁₄ = 19.7.", "A polycrystal, by Hill's mean: bulk modulus 140 GPa, shear modulus 75.7 GPa, Young's modulus 193 GPa, Poisson's ratio 0.27."]}, "run_times": {"this_calculation": ["PBE0 relaxation in a fixed cell for the elastic constants, 5 runs (10 atoms, 50 k-points, spin-polarised): from 14 s (2 steps) to 31 s (5 steps) on 16 vCPUs, summing to 2.0 min."]}}